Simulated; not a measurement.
{"formula": "RaNiIO6", "space_group": "P312", "property": "magnetic ground state among collinear orders", "method": {"name": "r²SCAN", "program": "dft", "known_error": "On insulators without a U in our tests, it told rightly whether a magnet has a net moment or is an antiferromagnet in 124 of 135, missed measured ordered moments by 0.4 μB on average, and gave an order to 9 of 22 that really have none."}, "notes": ["The moments are spins alone, and a site's is that within a sphere whose radius is about 0.4 of its atom's shortest bond.", "The values with spin–orbit coupling rest on a further run, with no atom moved and the spins started along c. All the others leave it out.", "Nearly all the compounds of Ra from which the hull is built are copies of like elements' compounds, so a missing competing phase is likelier than usual."], "caution": "Some of these results are doubtful; see the notes after them.", "structure": {"cell": {"a": 5.124, "c": 6.008}, "sites": [["Ra", "1a", 0, 0, 0], ["Ni", "1d", "1/3", "2/3", 0.5], ["I", "1f", "2/3", "1/3", 0.5], ["O", "6l", 0.3882, 0.0103, 0.6796]], "relaxed_in": "r²SCAN", "starting_structure": "a calculated one, made by putting other elements into a structure from the Materials Project or the Crystallography Open Database, with its cell estimated from like compounds, by learned potentials and a fit to DFT's volumes"}, "values": {"magnetic_order": "ferromagnetic", "kind_of_order_is_decided_in_this_method": false, "net_moment_μB_per_formula_unit": 1.0, "magnetisation_T": 0.085, "site_moments_μB": {"Ni": 0.87, "O": [0.07, 0.0, -0.03]}, "with_spin_orbit": {"sizes_of_spin_moments_μB": {"Ni": 0.87}, "net_spin_moment_μB_per_formula_unit": 1.0}, "without_it_on_the_same_k_points": {"sizes_of_spin_moments_μB": {"Ni": 0.87}, "net_spin_moment_μB_per_formula_unit": 1.0}, "list_of_orders_from_another_structure_or_filling": [{"order": "parallel spins", "energy_meV_per_magnetic_atom": 0}, {"order": "spins opposed in none of the Ni–Ni pairs at 5.08 Å and all at 6.01 Å", "energy_meV_per_magnetic_atom": 0.1}, {"order": "spins opposed in half of the Ni–Ni pairs at 5.08 Å and none at 6.01 Å", "energy_meV_per_magnetic_atom": 1.5}, {"order": "spins opposed in all of the Ni–Ni pairs at 5.08 Å and all at 6.01 Å", "energy_meV_per_magnetic_atom": 2.9}]}, "ground_state": {"method": "r²SCAN", "program": "dft", "energy_above_hull_meV_per_atom": 0}, "notes_on_the_results": {"notes": ["By their coarse meshes of k-points, the list's energies can be several meV off.", "The runs in the list of orders had another structure, spin state or filling of the orbitals than the ground state, so their energies don't measure the coupling of its spins.", "The magnetic order is undecided, since the lowest states are too close to rank with confidence. One of them has opposed spins and no net moment, and the values are for another.", "This is the lowest state found from 13 collinear starts. The list's distances and energies, per Ni, are from rougher runs with fewer k-points, on one structure close to the final one. With the two compared states relaxed and with the full k-points, the best other state lies 0.1 meV per Ni higher. In the rougher runs, an opposed order at +2.9 meV per Ni has a gap in r²SCAN that is 0.24 eV wider than parallel spins'. The list leaves out further states, from +3.0 up.", "Parallel spins gain 145 meV per Ni on leaving the crystal's symmetry, under which the electrons share a degenerate level's orbitals equally. That comes from filling some of those orbitals rather than others, together with the distortion, and mostly from the filling if the atoms hardly move.", "A distortion to a lower symmetry strains the crystal by up to 2.2% and shifts atoms by up to 0.10 Å, which is averaged out in the structure that is given. Before that averaging, Ni has 6 O (2 at 1.87, 2 at 1.92 and 2 at 2.10 Å).", "Without a U, the gap in r²SCAN of a compound with moments on an open d shell can be several times too narrow."]}}